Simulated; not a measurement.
{"formula": "TiFeNiGa", "space_group": "F-43m", "property": "magnetic ground state among collinear orders", "method": {"name": "r²SCAN", "program": "dft", "known_error": "On metals of V to Ni other than oxides and halides in our tests, it told rightly whether a magnet has a net moment or is an antiferromagnet in 82 of 96, made strong magnets' net moments 14% too large on average, and gave moments to 13 of 22 that have no magnetic order. Its competing phases and elements may have used any of our builds. Put on one zero, their energies agreed within 0.13 meV per atom in nine of ten, but about one magnetic run in fifty ended in another state."}, "notes": ["The moments are spins alone, and a site's is that within a sphere whose radius is about 0.4 of its atom's shortest bond.", "r²SCAN puts the magnetic metals Cr, Fe and Co too low in energy beside many of their compounds, so one that has been made can seem unstable, most of all where that element is among its competing phases.", "Plain r²SCAN's moments in the antiferromagnetic metals that we tested were about right where the measured ones are large, but 1 to 2 μB too high where those are about 2 μB or less. Plain r²SCAN also gives moments, small or large, to many metals that have no magnetic order."], "caution": "Some of these results are doubtful; see the notes after them.", "values": {"magnetic_order": "antiferromagnetic", "kind_of_order_is_decided_in_this_method": true, "net_moment_μB_per_formula_unit": 0.0, "site_moments_μB": {"Fe": [1.75, -1.75], "Ni": [0.23, -0.23]}, "list_of_orders": [{"order": "the ground state's order (spins opposed in 2/3 of the Fe–Fe pairs at 4.13 Å and none at 5.84 Å)", "energy_meV_per_magnetic_atom": -57}, {"order": "spins opposed in 2/3 of the Fe–Fe pairs at 4.13 Å and 1/3 at 5.84 Å", "energy_meV_per_magnetic_atom": -10.7}, {"order": "parallel spins (1.3 μB on Fe)", "energy_meV_per_magnetic_atom": 0}, {"order": "spins opposed in half of the Fe–Fe pairs at 4.13 Å and all at 5.84 Å", "energy_meV_per_magnetic_atom": 67}]}, "structure": {"cell": {"a": 5.849}, "sites": [["Ti", "4a", 0, 0, 0], ["Fe", "4c", 0.25, 0.25, 0.25], ["Ni", "4d", 0.75, 0.75, 0.75], ["Ga", "4b", 0.5, 0.5, 0.5]], "relaxed_in": "r²SCAN", "starting_structure": "a calculated one from the Open Quantum Materials Database"}, "ground_state": {"method": "r²SCAN", "program": "dft", "energy_above_hull_meV_per_atom": 30}, "notes_on_the_results": {"notes": ["By their coarse meshes of k-points, the list's energies can be several meV off.", "Spins are opposed in 2/3 of the Fe–Fe pairs at 4.14 Å and in none at 5.85 Å. The spins form alternating (100) layers, 2.9 Å apart.", "This is the lowest state found from nine collinear starts. The list's distances and energies, per Fe, are from rougher runs with fewer k-points, on the structure relaxed from parallel spins. With the two compared states relaxed and with the full k-points, this state lies 60 meV per Fe below parallel spins. The list leaves out the state without moments, which lies at +268."]}}